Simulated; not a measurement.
{"formula": "CdZnSe2", "space_group": "P3m1", "property": "point defect", "of": {"defect": "Cd on Zn's site"}, "method": {"name": "r²SCAN+rVV10 supercell at one k-point, searched from several starting structures in PBEsol, corrected for its size, and set against HSE06's band edges", "program": "VASP 6.6.1, with our DFT code for the band edges and the permittivity, and pydefect 0.10.1 for the correction"}, "notes": ["Charges from +2 to −2 were calculated, in a supercell of 48 atoms whose images lie 10.7 Å apart. There, at one mean-value k-point, away from Γ, VASP relaxed 15 defect structures with PBEsol, and then, with r²SCAN+rVV10, the best at each charge that the defect held. A relaxation stops, often at its first step in the second functional, once it is predicted to gain under 4 meV more in the first or 8 meV in the second, and that gain is counted. One that runs out of steps may have up to 50 meV left. The size correction (after Kumagai and Oba) uses a static permittivity of 9.5 to 9.7 by axis.", "An electron that might trap itself beside it wasn't sought. Only the nearest neighbours are listed, so longer bonds may be left out.", "The remaining notes are on the crystal's structure and ground state.", "The gap in r²SCAN+rVV10 is typically 20 to 30% too narrow, by our tests."], "caution": "Some of these results are doubtful; see the notes after them.", "values": {"host_band_gap_eV": 1.76, "stable_charges": [0], "transition_levels": [], "formation_energy_with_fermi_level_at_valence_band_top_eV": {"0": -0.11}, "formation_energy_with_fermi_level_in_mid_gap_eV": -0.11, "growth_for_these_energies": {"favours_the_defect": "most", "chemical_potentials_from_elements_at_0_K_eV": {"Cd": 0.0, "Zn": -0.2}, "in_equilibrium_with": ["the phases into which the crystal would decompose, in its place", "solid CdSe from the Materials Project", "solid ZnSe from the Materials Project"]}}, "structure": {"cell": {"a": 4.13, "c": 6.857}, "sites": [["Cd", "1a", 0, 0, 0], ["Zn", "1b", "1/3", "2/3", 0.492], ["Se", "1a", 0, 0, 0.3836], ["Se", "1b", "1/3", "2/3", 0.8476]], "relaxed_in": "r²SCAN+rVV10", "starting_structure": "a calculated one from the Open Quantum Materials Database"}, "ground_state": {"method": "r²SCAN+rVV10", "program": "our DFT code", "energy_above_hull_meV_per_atom": 29, "magnetic_order": "none"}, "notes_on_the_results": {"notes": ["Its formation energy is below zero at every Fermi level, so either the crystal takes up this defect in bulk, or a competing phase that would limit it isn't listed.", "Aligned by the mean electrostatic potential, HSE06's valence-band top lies 0.29 eV below r²SCAN+rVV10's, and its conduction-band bottom 0.26 eV above r²SCAN+rVV10's, whose gap is 1.21 eV with the supercell's settings. Unless it is said below, a deep level stays put while those edges move, so its depth changes by that edge's shift.", "The defect is neutral at every Fermi level, with no level in the gap.", "At a charge of 0, it has 4 Se at 2.60 to 2.65 Å, where Zn had 4 Se at 2.44 to 2.50 Å.", "These energies put the crystal 29 meV per atom above its competing phases of other formulas, which is within the functional's error, so it is taken as level with them, which narrows the chemical potentials' range or fixes them.", "The remaining notes are on the crystal's structure and ground state.", "Another structure of this formula, one built by analogy in space group I-42d, lies 25 meV per atom below the crystal."], "on_the_method": {"known_error": "This sort of defect wasn't checked systematically, but donors' levels deeper than 0.1 eV were 0.4 eV from measured ones on average, and anion vacancies' 0.6 eV; formation energies were 0.5 eV off for Schottky and Frenkel pairs, nearly all in halides, and a like calculation of neutral oxygen vacancies was 0.8 eV off."}}, "run_times": {"this_property": ["Our DFT code, r²SCAN single point, 2 runs (4 atoms): 5 s (144 k-points) and 8 s (450 k-points) on 4 vCPUs (AMD EPYC).", "Our DFT code, r²SCAN single point with band energies, 2 runs (4 atoms, 144 k-points): 7 s (bands at 4 k-points) and 10 s (bands at 82 k-points) on 4 vCPUs (AMD EPYC).", "Our DFT code, HSE06 single point (4 atoms, 196 k-points): 22 s on 16 vCPUs (Intel Xeon).", "Our DFT code, r²SCAN single point with band energies (4 atoms, 240 k-points, bands at 4 k-points): 9 s on 4 vCPUs (Intel Xeon).", "Our DFT code, r²SCAN DFPT Γ-point phonons, permittivity and Born charges with their ground state (4 atoms, 288 k-points, 648-point k-mesh for the density and further k-points of its own for the field's response): 41 s on 16 vCPUs (Intel Xeon).", "pydefect, finite-size charge corrections, 12 runs: 2 to 3 s each on 4 vCPUs, summing to 27 s.", "Its runs, timed or not, include those on the perfect crystal, and any on an element, but not those behind its hull of competing phases."]}}